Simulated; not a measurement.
{"formula": "Ca2ZnFeSi4O12", "space_group": "C2", "property": "electric field gradients and quadrupole couplings", "method": {"name": "r²SCAN+U (U = 2.5 eV on Fe)", "program": "dft", "known_error": "In our tests on 74 crystals, none a known magnet or with a U, 83 quadrupole couplings lay typically 10% from the measured ones, but small ones can be far off, and in four salts with nearly degenerate d orbitals Fe's Mössbauer splittings were mostly 1.6 to 3 times too large."}, "notes": ["The gradients are for atoms at rest. Vzz is the tensor's principal value of largest size. A coupling is the size of eQVzz/h, for the isotope's tabulated quadrupole moment Q (Stone, IAEA, INDC(NDS)-0833, 2021). A site's number counts its element's sites in the structure's order.", "The gradients are those of the magnetic state, whose order, uneven filling of the orbitals or slight distortion can give a site a gradient or an asymmetry that the structure's symmetry forbids. Where it makes a site's atoms differ, the largest is given. An NQR line leaves out the hyperfine field of that order, which would split it.", "The remaining notes are on the crystal's structure and ground state.", "In our tests on oxides, the gap in r²SCAN with a U missed measured ones by 0.5 eV on average, and was about as often too wide as too narrow.", "r²SCAN+U can choose the wrong magnetic order, or give one to a crystal that really has none."], "caution": "Some of these results are doubtful; see the notes after them.", "values": {"sites": {"Ca1": {"Vzz_1e21_V_per_m2": 3.99, "asymmetry": 0.84, "isotope": "43Ca", "quadrupole_coupling_size_MHz": 3.94, "highest_NQR_line_MHz": 0.78}, "Ca2": {"Vzz_1e21_V_per_m2": 4.01, "asymmetry": 0.82, "isotope": "43Ca", "quadrupole_coupling_size_MHz": 3.96, "highest_NQR_line_MHz": 0.786}, "Zn": {"Vzz_1e21_V_per_m2": 1.25, "asymmetry": 0.22, "Vzz_axis": "at 53° to its shortest bond (to O)", "isotope": "67Zn", "quadrupole_coupling_size_MHz": 3.68, "highest_NQR_line_MHz": 1.09}, "Fe": {"Vzz_1e21_V_per_m2": 20.1, "asymmetry": 0.15}, "Si1": {"Vzz_1e21_V_per_m2": -4.61, "asymmetry": 0.48}, "Si2": {"Vzz_1e21_V_per_m2": -4.43, "asymmetry": 0.51}, "O1": {"Vzz_1e21_V_per_m2": 5.07, "asymmetry": 0.36, "isotope": "17O", "quadrupole_coupling_size_MHz": 3.14, "highest_NQR_line_MHz": 0.919}, "O2": {"Vzz_1e21_V_per_m2": 4.69, "asymmetry": 0.51, "isotope": "17O", "quadrupole_coupling_size_MHz": 2.9, "highest_NQR_line_MHz": 0.831}, "O3": {"Vzz_1e21_V_per_m2": 5.93, "asymmetry": 0.07, "isotope": "17O", "quadrupole_coupling_size_MHz": 3.67, "highest_NQR_line_MHz": 1.1}, "O4": {"Vzz_1e21_V_per_m2": 5.46, "asymmetry": 0.07, "isotope": "17O", "quadrupole_coupling_size_MHz": 3.38, "highest_NQR_line_MHz": 1.01}, "O5": {"Vzz_1e21_V_per_m2": 7.82, "asymmetry": 0.23, "isotope": "17O", "quadrupole_coupling_size_MHz": 4.84, "highest_NQR_line_MHz": 1.44}, "O6": {"Vzz_1e21_V_per_m2": 7.93, "asymmetry": 0.23, "isotope": "17O", "quadrupole_coupling_size_MHz": 4.91, "highest_NQR_line_MHz": 1.46}}}, "structure": {"cell": {"a": 9.825, "b": 8.993, "c": 5.261, "beta": 105.33}, "sites": [["Ca", "2a", 0, 0, 0], ["Ca", "2b", 0, 0.5988, 0.5], ["Zn", "2a", 0, 0.3922, 0], ["Fe", "2b", 0, 0.2059, 0.5], ["Si", "4c", 0.2124, 0.705, 0.0168], ["Si", "4c", 0.2131, 0.89, 0.5185], ["O", "4c", 0.1174, 0.3891, 0.3956], ["O", "4c", 0.1186, 0.2093, 0.9032], ["O", "4c", 0.138, 0.5495, 0.9254], ["O", "4c", 0.1377, 0.0445, 0.427], ["O", "4c", 0.1491, 0.8165, 0.7543], ["O", "4c", 0.1509, 0.7782, 0.2561]], "relaxed_in": "r²SCAN+U (U = 2.5 eV on Fe)", "starting_structure": "a calculated one from the Materials Project"}, "ground_state": {"method": "r²SCAN+U", "program": "dft", "energy_above_hull_meV_per_atom": 6, "magnetic_order": "antiferromagnetic"}, "notes_on_the_results": {"notes": ["Where the asymmetry is near 1, Vzz's sign and axis say little.", "The remaining notes are on the crystal's structure and ground state.", "The electrons with a U may settle in several states, and this is the lowest that a search found in this cell."]}, "run_times": {"this_property": ["r²SCAN+U single point with electric field gradients (40 atoms, 90 k-points, spin-polarised): 56 s on 16 vCPUs (AMD EPYC)."]}}